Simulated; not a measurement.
{"formula": "La2PtGa2", "space_group": "C2/m", "property": "orbital make-up of the electronic states", "method": {"name": "r²SCAN, with Löwdin's projections of the states", "program": "our DFT code", "known_error": "In our tests on 61 crystals, our DFT code and VASP agreed within 0.05 eV on a centre and 1 point on a share nine times in ten, but another choice of orbitals often changes a share by 10 to 60% of itself, and typically moves a centre by 0.1 eV, or by 0.3 for an early metal's d and 0.7 for a metal's p."}, "notes": ["Our DFT code projects the states on free atoms' orbitals, made orthogonal by Löwdin's method, and our own script averages over energy, so counts and shares are approximate.", "A shell's centre is the mean energy of the middle 80% of its filled states, over all its element's atoms, and its marks are the means around their 10% and 90% points. Its count includes its share of the bonds, so a formally empty shell has one too.", "Energies are from the Fermi level, and states are counted down to −12 eV, or −17 for La 5d, Ga 4s and Ga 4p. A shell may have gaps between its marks, so its centre is a mean and needn't be a level. Weight in a distant band can pull a mark far out, and the centre too.", "Densities of states are of both spins, and are converged to about 5%, except beside narrow peaks and in dips. Those at the Fermi level are averaged over about 0.1 eV, so beside a steep edge they take in its tail.", "The rest of the states lies in shells that aren't named, such as most elements' outer s, or in no orbital, as between the atoms. Most metals' empty p shells aren't projected on, so their neighbours' counts and shares take in part of that weight.", "The d shell of La is wide enough to take in part of the neighbours' states, so its weight in the filled states and at the Fermi level can be too high.", "The f shell of La is empty in the free atom, so its count is mixed in from other states, and its weight in the filled states and at the Fermi level depends much on the projection.", "These states are calculated without spin–orbit coupling, which would split Pt 5d."], "caution": "The crystal's structure or ground state is in some doubt; see the notes after the results.", "values": {"filled_shells": {"La 5d": {"electrons_per_atom": 2.0, "centre_eV": -2.12, "lower_mark_eV": -6.0, "upper_mark_eV": -0.3}, "La 4f": {"electrons_per_atom": 0.2, "centre_eV": -1.52, "lower_mark_eV": -4.2, "upper_mark_eV": -0.2}, "Pt 5d": {"electrons_per_atom": 8.9, "centre_eV": -3.38, "lower_mark_eV": -4.3, "upper_mark_eV": -2.4}, "Ga 4s": {"electrons_per_atom": 1.2, "centre_eV": -6.19, "lower_mark_eV": -7.9, "upper_mark_eV": -2.3}, "Ga 4p": {"electrons_per_atom": 2.2, "centre_eV": -1.87, "lower_mark_eV": -5.1, "upper_mark_eV": -0.2}}, "states_at_the_fermi_level_per_eV_per_atom": 0.72, "mean_states_per_eV_per_atom_in_ranges_from_the_fermi_level": {"−1.5 to 0 eV": 0.72, "−0.3 to 0 eV": 0.89, "0 to 0.3 eV": 0.77, "0 to 1.5 eV": 0.73}, "shares_at_the_fermi_level_percent": {"La 5d": 42, "Ga 4p": 37, "Pt 5d": 6, "La 4f": 6, "Ga 4s": 1, "the rest": 7}, "states_at_the_fermi_level_per_eV_per_atom_of_its_element": {"La 5d": 0.76, "La 4f": 0.1, "Pt 5d": 0.23, "Ga 4s": 0.027, "Ga 4p": 0.67}}, "structure": {"cell": {"a": 11.251, "b": 4.414, "c": 11.727, "beta": 120.44}, "sites": [["La", "4i", 0.0594, 0, 0.3514], ["La", "4i", 0.2037, 0, 0.115], ["Pt", "4i", 0.2532, 0, 0.6824], ["Ga", "4i", 0.3759, 0, 0.4219], ["Ga", "4i", 0.4919, 0, 0.1096]], "relaxed_in": "r²SCAN", "starting_structure": "a calculated one from the Alexandria database"}, "ground_state": {"method": "r²SCAN", "program": "our DFT code", "energy_above_hull_meV_per_atom": 78, "magnetic_order": "none"}, "notes_on_the_results": {"notes": ["Within 1.5 eV of the Fermi level the density of states, per eV and atom and averaged over about 0.1 eV, is highest (1.03) at −0.25 eV. It stays above half of that from −1.28 to +1.28 eV. Within 1.5 eV of the Fermi level it is lowest (0.46) at −1.40 eV.", "The remaining notes are on the crystal's structure and ground state.", "The crystal's relaxation moved far from the starting structure."]}, "run_times": {"this_property": ["Our DFT code, r²SCAN single point with density of states (10 atoms, 9×9×9 k-mesh, 16×16×16 k-mesh for the density of states): 2.0 min on 16 vCPUs (AMD EPYC)."]}}